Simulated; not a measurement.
{"material": "Ruddlesden–Popper Sr₄Zr₃O₁₀, as a (001) film at −2% biaxial strain", "wanted": "its permittivity, soft modes and gap, as a capacitor's dielectric", "series": ["Ruddlesden–Popper Sr₄M₃O₁₀, as a (001) film at −2% biaxial strain: M changes", "Ruddlesden–Popper Srₙ₊₁ZrₙO₃ₙ₊₁, as a (001) film at −2% biaxial strain: n changes", "Ruddlesden–Popper Sr₄Zr₃O₁₀, as a (001) film under biaxial strain: the strain changes", "Ruddlesden–Popper A₄Zr₃O₁₀, as a (001) film at −2% biaxial strain: A changes"], "method": "Plane-wave PAW DFT in VASP 6.6.1 (a patched build, r10), at 0 K and without spin, in a neutral periodic cell, Sr₈Zr₆O₂₀. It has a cutoff of 600 eV, mostly the GW potentials, a correction for Pulay stress, and 16 k-points, moved a quarter of a step off Γ. The learned potential PET-MAD searched for distortions from 33 shaken starts, and PBEsol relaxed its lowest 3 minima and went on from the lowest. Each functional relaxed the atoms and the lattice itself, and went on downhill wherever a vibration at Γ was unstable, alone or with a strain, whose stiffness was taken from the learned potential. So only distortions with this cell's period were tried. The film is a bulk cell with no surfaces, which can stretch and shear out of its plane. Its strain is counted from the stress-free cell's lattice in the same functional, made tetragonal at its own volume, and is positive in tension. Force constants are by central differences: along all 99 directions in PBEsol, and along the soft and polar ones (21 in r²SCAN+rVV10 and 20 in the LDA) in the others, with PBEsol's between the rest. Optical permittivities and Born charges are by perturbation theory, which VASP doesn't have for meta-GGAs. So each permittivity that is labelled r²SCAN+rVV10 has that functional's structure and forces, but PBEsol's optical part and Born charges on that structure. For fields of 1 MV/cm, the atoms are relaxed at fixed strain under the field's forces on their zero-field Born charges, with the symmetry that the field leaves. Gaps are on a finer mesh through Γ. A hybrid's is for the r²SCAN+rVV10 structure, as PBEsol's gap there plus the hybrid's change from it on a coarse mesh. The dielectric-dependent hybrid is PBE0 with its share of exact exchange set to 1 over PBEsol's mean optical permittivity there.", "definitions": "Permittivities are relative and at fixed strain, for one domain with classical ions at 0 K, and have no part from moving walls, hopping defects or carriers. a, b and c are the conventional axes of the ideal Ruddlesden–Popper structure, as this cell deforms them. Where it shears them, values along a, b and c are along the three perpendicular directions that lie nearest to them. A mean is a third of the trace. A numerical range is for every force constant being 0.1 eV/Å² stiffer or softer, and a permittivity is given as over a value where a direction that carries a dipole is too flat to resolve. The permittivity between two fields is the change in electric displacement over the change in field, each applied to the relaxed cell. An axis's soft mode is the lowest transverse vibration that gives at least a tenth of the ions' permittivity along it, or else the one that gives most. Where several give about a tenth, a slight change in the forces can change which that is. Even with no strain, a film's plane can split equal vibrations, and so their share. A negative frequency is an imaginary one. A polar distortion is one that allows a polarisation which the ions on their ideal sites wouldn't, and may be only a dopant's off-centring. Shifts are from the nearest ideal sites, less the anions' mean shift. Their polarisation has no part from the electrons, and includes that of the atoms that move around a dopant or vacancy, which isn't ferroelectricity. Space groups hold within 0.012 Å, and coordinations are Hoppe's effective ones. A cell's framework is the bonds of the cations on Zr's sites, up to 1.3 times each one's mean length. The cell counts as its phase while it keeps most of the ideal framework's bonds, gains few others, and keeps roughly its shape, so it may be tilted, distorted, or rebuilt around a dopant.", "known_errors": ["Against measurements, where the first method is judged by marks that were set beforehand. In these checks alone, a cell with any polar distortion counts as having a 1/ε of 0, since none of the measured crystals is ferroelectric.", "1/ε of zirconates, hafnates, scandates and like perovskites at room temperature, in r²SCAN+rVV10, PBEsol and the LDA: 22 values are off by a mean 10%, 13% and 11%, or with signs −2.5%, −8% and −2.3% (mark 20%). That passes.", "1/ε between undoped oxides or their axes, in r²SCAN+rVV10, PBEsol and the LDA: 20 changes are off by 23%, 24% and 26% of their mean size (mark 50%); the sign is right in 20, 20 and 20 of 20 (mark 80%). That passes. Scored again afterwards, with each polar cell's own permittivity: 20 changes are off by 24%, 26% and 26% of their mean size; the sign is right in 20, 19 and 20 of 20.", "Anatase's soft mode under strain, with no measurement on strained rutile, in r²SCAN+rVV10, PBEsol and the LDA: 3 changes are off by 113%, 121% and 62% of their mean size (mark 50%); the sign is right in 3, 3 and 3 of 3 (mark 100%). That misses.", "The permittivity in a field has no check against measurements for such oxides.", "Undoped oxides' soft modes at room temperature, in r²SCAN+rVV10, PBEsol and the LDA: 11 values are off by a mean 17%, 27% and 15%, or with signs −14%, −27% and −9% (mark 15%). That misses.", "Lattice constants from rutile to RuO₂, IrO₂ and SnO₂, in r²SCAN+rVV10, PBEsol and the LDA: 6 changes are off by 10%, 17% and 16% of their mean size (mark 20%); the sign is right in 6, 6 and 6 of 6 (mark 100%). That passes.", "Undoped oxides' lattice constants at room temperature, in r²SCAN+rVV10, PBEsol and the LDA: 12 values are off by a mean 0.2%, 0.3% and 1.2%, or with signs −0.2%, −0.3% and −1.2% (mark 0.5%). That passes.", "Undoped oxides' optical permittivity, which for the first method is PBEsol's on its structure, in r²SCAN+rVV10, PBEsol and the LDA: 7 values are off by a mean 15%, 16% and 15%, or with signs 15%, 16% and 15% (mark 10%). That misses.", "Undoped oxides' gaps, mostly optical ones, in HSE06, the dielectric-dependent hybrid, r²SCAN+rVV10, PBEsol and the LDA: 18 values are off by a mean 8%, 6%, 29%, 42% and 40%, or with signs −2.6%, 3.0%, −29%, −42% and −40% (mark 10%); 11 changes are off by 38%, 20%, 38%, 48% and 43% of their mean size (mark 50%); the sign is right in 10, 11, 10, 9 and 10 of 11 (mark 80%). That passes.", "A ferroelectric cell's permittivity is that of one frozen domain. So a dopant or strain that makes it more polar can lower it here, and yet raise it at room temperature, by bringing the Curie point nearer. No such permittivity has a check against measurements.", "A finer k-mesh moved a soft mode's force constant by up to 0.1 eV/Å² in rutile, anatase and SrTiO₃, which is about 3% of a permittivity of 100, and 30% of one of 1,000. Equivalent axes can differ by as much. Four cases were repeated whole on finer meshes, which moved their gaps by under 1%.", "In the first 63 repeats in Quantum ESPRESSO, with other potentials, PBEsol's 1/ε differed by a median 3%. Soft crystals differed more: KTaO₃'s permittivity was about 330 here and 2,500 there, and BaO's 109 and 75.", "The learned potential slightly favours polar forms. Of the first 135 cells that were searched again from another seed, two ended lower, by 1 and 4 meV per formula unit. "], "static_permittivity_normal_to_the_film": {"r²SCAN+rVV10": 22.7, "PBEsol": 24.5, "LDA": 23.1}, "static_permittivity_along_a_b_c": {"r²SCAN+rVV10": [31.0, 31.0, 22.7], "PBEsol": [32.6, 32.6, 24.5], "LDA": [30.6, 30.6, 23.1]}, "mean_static_permittivity": {"r²SCAN+rVV10": 28.3, "PBEsol": 29.9, "LDA": 28.1}, "principal_static_permittivities": {"r²SCAN+rVV10": [22.6, 29.8, 32.4], "PBEsol": [24.4, 31.7, 33.6], "LDA": [22.9, 30.1, 31.3]}, "optical_permittivity_along_a_b_c": {"PBEsol": [4.48, 4.48, 4.44], "LDA": [4.48, 4.48, 4.44]}, "normal to the film": {"static_permittivity's_numerical_range": {"r²SCAN+rVV10": [22.3, 23.2], "PBEsol": [24.0, 25.1], "LDA": [22.6, 23.6]}, "permittivity_between_fields_of_±1_MV_per_cm": {"r²SCAN+rVV10": 22.7, "PBEsol": 24.4, "LDA": 23.0}, "polarisation_gained_in_each_field_uC_per_cm2": {"r²SCAN+rVV10": [1.92, 1.92], "PBEsol": [2.07, 2.07], "LDA": [1.95, 1.95]}, "energy_stored_in_each_field_J_per_cm3": {"r²SCAN+rVV10": [0.96, 0.96], "PBEsol": [1.03, 1.03], "LDA": [0.97, 0.97]}}, "soft_mode_along_a_b_c_per_cm": {"r²SCAN+rVV10": [96, 96, 178], "PBEsol": [78, 78, 155], "LDA": [80, 80, 113]}, "its_share_of_the_ions'_permittivity": {"r²SCAN+rVV10": [0.11, 0.11, 0.14], "PBEsol": [0.1, 0.1, 0.13], "LDA": [0.1, 0.1, 0.11]}, "the_cell's_lowest_and_highest_optical_vibration_per_cm": {"PBEsol": [68, 799]}, "gap_eV": {"r²SCAN+rVV10": 4.4, "PBEsol": 3.84, "LDA": 3.83, "HSE06": 5.48, "dielectric-dependent hybrid": 5.99}, "dielectric-dependent_hybrid's_share_of_exact_exchange": 0.224, "space_group": {"r²SCAN+rVV10": "P2_1/c", "PBEsol": "P2_1/c", "LDA": "P2_1/c"}, "a_b_c_A": {"r²SCAN+rVV10": [4.025, 4.025, 29.67], "PBEsol": [4.018, 4.018, 29.52], "LDA": [3.984, 3.984, 29.28]}, "angles_deg": {"r²SCAN+rVV10": [89.8, 89.8, 90.0], "PBEsol": [89.7, 89.7, 90.0], "LDA": [89.7, 89.7, 90.0]}, "volume_per_formula_unit_A3": {"r²SCAN+rVV10": 240.29, "PBEsol": 238.31, "LDA": 232.36}, "mean_polar_shift_of_Zr_along_a_b_c_A": {"r²SCAN+rVV10": [0.0, 0.0, 0.0], "PBEsol": [0.0, 0.0, 0.0], "LDA": [0.0, 0.0, 0.0]}, "mean_angle_at_the_anions_that_join_octahedra_deg": {"r²SCAN+rVV10": 155.5, "PBEsol": 154.8, "LDA": 154.0}, "as_a_film": {"normal_along_a_b_c": [0.0, 0.0, 1.0], "mean_stress_in_the_plane_GPa": {"r²SCAN+rVV10": -4.4, "PBEsol": -4.5, "LDA": -4.6}, "energy_over_the_stress-free_cell_meV_per_formula_unit": {"r²SCAN+rVV10": 140.3, "PBEsol": 140.3, "LDA": 144.0}}, "what_explains_them_in_r²SCAN+rVV10": {"by_element": {"Sr": {"mean_bond_A": 2.624, "shortest_bond_A": 2.454, "coordination": 6.9, "largest_shift_A": 0.17, "mean_PBEsol_born_charge_along_a_b_c_e": [2.42, 2.42, 2.66]}, "Zr": {"mean_bond_A": 2.082, "shortest_bond_A": 2.058, "coordination": 6.0, "largest_shift_A": 0.08, "mean_PBEsol_born_charge_along_a_b_c_e": [5.95, 5.95, 5.39]}, "O": {"largest_shift_A": 0.49, "mean_PBEsol_born_charge_along_a_b_c_e": [-2.75, -2.75, -2.68]}}, "framework's_bonds": {"ideal": 36, "lost": 0, "new": 0}, "valence_edge": {"over_the_mean_potential_at_the_oxygen_cores_eV": 121.42, "elements'_shares": {"O": 0.95}}, "conduction_edge": {"over_the_mean_potential_at_the_oxygen_cores_eV": 125.83, "elements'_shares": {"Zr": 0.77, "Sr": 0.15, "O": 0.09}}}, "changes": {"from": "Ruddlesden–Popper Sr₄Zr₃O₁₀, as a (001) film at 0% biaxial strain", "1000 over the static permittivity normal to the film": {"r²SCAN+rVV10": -3.6, "PBEsol": -4.1, "LDA": -4.7, "methods_agree_on_the_sign": "yes"}, "1000 over the mean static permittivity": {"r²SCAN+rVV10": 0.6, "PBEsol": 0.5, "LDA": -1.2, "methods_agree_on_the_sign": "no"}, "the permittivity between fields of ±1 MV/cm normal to the film": {"r²SCAN+rVV10": 1.7, "PBEsol": 2.1, "LDA": 2.2, "methods_agree_on_the_sign": "yes"}, "the gap, in eV": {"r²SCAN+rVV10": 0.1, "PBEsol": 0.09, "LDA": 0.04, "HSE06": 0.12, "dielectric-dependent hybrid": 0.11, "methods_agree_on_the_sign": "yes"}}, "run_times": ["a search with the learned potential PET-MAD, 2 runs (34 atoms): 165 to 199 s each on 16 vCPUs (AMD EPYC).", "PBEsol relaxation in VASP, 7 runs (34 atoms): 208 to 498 s each on 32 vCPUs (AMD EPYC, Intel Xeon).", "PBEsol forces on displaced atoms in VASP, 10 runs (34 atoms): 909 to 2,432 s each on 32 vCPUs (AMD EPYC, Intel Xeon).", "r²SCAN+rVV10 relaxation in VASP, 2 runs (34 atoms): 1,178 to 1,388 s each on 32 vCPUs (AMD EPYC, Intel Xeon).", "PBEsol permittivity and Born charges by perturbation theory in VASP, 3 runs (34 atoms): 1,907 to 2,336 s each on 32 vCPUs (AMD EPYC).", "r²SCAN+rVV10 forces on displaced atoms in VASP, 12 runs (34 atoms): 478 to 1,838 s each on 32 vCPUs (AMD EPYC, Intel Xeon).", "r²SCAN+rVV10 relaxation under constant forces in VASP, 2 runs (34 atoms): 1,405 to 1,836 s each on 32 vCPUs (AMD EPYC, Intel Xeon).", "r²SCAN+rVV10 levels on a fine mesh in VASP (34 atoms): 285 s on 32 vCPUs (AMD EPYC).", "PBEsol relaxation under constant forces in VASP (34 atoms): 270 s on 32 vCPUs (Intel Xeon).", "PBEsol levels on a fine mesh in VASP, 3 runs (34 atoms): 158 to 257 s each on 32 vCPUs (AMD EPYC, Intel Xeon).", "LDA relaxation in VASP, 2 runs (34 atoms): 388 to 597 s each on 32 vCPUs (AMD EPYC).", "LDA forces on displaced atoms in VASP, 6 runs (34 atoms): 328 to 1,085 s each on 32 vCPUs (AMD EPYC, Intel Xeon).", "LDA permittivity and Born charges by perturbation theory in VASP (34 atoms): 1,540 s on 32 vCPUs (AMD EPYC).", "LDA relaxation under constant forces in VASP (34 atoms): 342 s on 32 vCPUs (AMD EPYC).", "LDA levels on a fine mesh in VASP (34 atoms): 267 s on 32 vCPUs (AMD EPYC).", "HSE06 single point in VASP, 2 runs (34 atoms): 999 to 1,450 s each on 32 vCPUs (AMD EPYC, Intel Xeon).", "dielectric-dependent hybrid single point in VASP (34 atoms): 1,156 s on 32 vCPUs (AMD EPYC)."]}